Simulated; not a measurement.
{"reaction": "LaCl2(SMe) → LaCl2 + SMe", "what": "Loss of SMe from dichloro(methanethiolato)lanthanum as a radical, in the gas", "ligands": {"SMe": "methanethiolato"}, "about": "Each species is calculated as one uncharged molecule in vacuum, in its lowest form found, whatever its form in a real solid, liquid or vapour. Molecules are chosen to fill series, and some have never been made.", "series": ["Loss of SMe from MCl2(SMe) as a radical, in the gas", "Loss of X from LaCl2X as a radical, in the gas", "Loss of SMe from La(SMe)Z2 as a radical, in the gas"], "method": {"program": "The DFT code, in Gaussian basis sets, with all electrons and scalar relativity (X2C).", "structures": "Shapes, conformers and spins were searched with the learned potential OrbMol-v2. The lowest few of each spin were then relaxed in PBE0-D3(BJ), which also gave the harmonic vibrations. That used x2c-TZVPPall on C and H, and the energies' basis on other atoms.", "energies": "Single points on those structures, each with a search for lower electronic states, in x2c-TZVPPall (quadruple zeta from K on) with added diffuse functions, and with no counterpoise correction. Open shells are unrestricted, and so is a singlet where that lowers it. Each species has the spin that is lowest in ωB97M-V, which is the main method. ωB97M(2) is a double hybrid. Its second-order term can fail badly for a partly filled d shell, above all in the first row.", "CCSD(T)": "On restricted Hartree–Fock orbitals, in x2c-TZVPPall, plus MP2's change on going to x2c-QZVPPall with added diffuse functions. Hf to Hg instead have cc-pwCVTZ-PP and cc-pwCVQZ-PP, with core potentials. The valence is correlated, with any shells just under it, and the rest is frozen. It isn't extrapolated to a complete basis.", "thermal_terms": "An ideal gas at 1 bar, of rigid rotors with PBE0-D3(BJ)'s unscaled harmonic vibrations. The entropy of modes under about 100 cm⁻¹ is damped by Grimme's formula. Only one conformer counts, so entropies and free energies of floppy molecules are rough. All the methods share these terms, and the spin–orbit shift.", "charges_and_bond_orders": "Intrinsic charges and spin populations come from the DFT code's own form of intrinsic atomic orbitals, and bond orders are Wiberg–Mayer indices in similar orbitals.", "spin_orbit_coupling": "Its shift is that of self-consistent two-component PBE0, in a triple-zeta basis with spin–orbit core potentials on heavy atoms. A light degenerate radical has its first-order lowering instead, and a free F, Cl or Br atom has its hydride's shift plus that lowering (an atom's from the DFT code's built-in PBE atom)."}, "check_against_measurements": "This reaction counts as unchecked, as the check had too few cases like it. On 30 measured transition metals' bond enthalpies (nearly all to F, Cl or methyl, and none of them to Zr or Hf), ωB97M-V is off by a mean of 18 kJ/mol (4.8%), and passes the marks that were set beforehand.", "check_of_the_search": "Of 139 random reactions that were searched again, with 2.5 times the effort and other random starts, 0 of 263 species and 2 of 32 saddles came out over 4 kJ/mol lower. The largest fall in a barrier was 41 kJ/mol (13%). The reaction enthalpies moved by a mean of 0.1 kJ/mol (0.04%). That leaves out 1 whose repeat hadn't ended.", "products_less_reactants": {"enthalpy_at_298_K_kJ_per_mol": {"ωB97M-V": 371.6, "PBE0-D3(BJ)": 359.8, "r²SCAN-D4": 357.6, "ωB97M(2)": 362.3, "CCSD(T)": 360.6}, "agreement": "The 5 values agree on its sign. They span 14 kJ/mol, or 4% of ωB97M-V's.", "its_parts_kJ_per_mol": {"ωB97M-V electronic energy": 381.9, "spin–orbit shift": -2.2, "PBE0-D3(BJ) zero-point energy": -7.9, "heating to 298 K": -0.3}, "PBE0-D3(BJ)_entropy_at_298_K_J_per_mol_K": 149, "ωB97M-V_Gibbs_energy_at_1_bar_kJ_per_mol": {"298 K": 327, "500 K": 294, "700 K": 261}, "D3(BJ)_dispersion's_part_of_PBE0's_value_kJ_per_mol": 7.8}, "the_broken_bond_in_PBE0-D3(BJ)": {"ligand": "SMe", "distances_Å": {"La–S": 2.641}, "bond_order": 1.08, "relaxed_force_constant_N_per_m": 153, "ligand's_intrinsic_charge_e": -0.29, "ligand's_Bader_charge_e": -0.6, "electronic_energy_to_part_the_unrelaxed_fragments_kJ_per_mol": 374, "their_relaxation_afterwards_kJ_per_mol": {"the rest": -3, "the ligand": -3}}, "ceilings_on_the_rate": {"method": "A rough ceiling, as no path was searched: the equilibrium constant, times the rate at which the two products would rejoin if every collision of hard spheres 5 Å across did so, and at most kT/h. A barrier to rejoining, a change of spin or the need to line up makes the real rate lower, perhaps by powers of ten. It's the forward rate alone, in the high-pressure limit, so a small molecule at a reactor's pressure can be far slower, and a surface far faster. The rates aren't checked against measurements, and an error of 10 kJ/mol changes one 8-fold at 300 °C. The methods share their entropies, whose error can be tenfold too, and isn't in the spread.", "200 °C": {"log10_of_the_rate_per_s": {"ωB97M-V": -23.2, "PBE0-D3(BJ)": -21.9, "r²SCAN-D4": -21.6, "ωB97M(2)": -22.2, "CCSD(T)": -22.0}, "spread_across_methods_in_powers_of_ten": 1.5, "in_ωB97M-V": {"set_by": "the products' parting", "ΔH_kJ_per_mol": 370, "log10_of_the_prefactor_of_exp(−ΔH/RT)_per_s": 17.7}}, "300 °C": {"log10_of_the_rate_per_s": {"ωB97M-V": -16.0, "PBE0-D3(BJ)": -14.9, "r²SCAN-D4": -14.7, "ωB97M(2)": -15.1, "CCSD(T)": -15.0}, "spread_across_methods_in_powers_of_ten": 1.3, "in_ωB97M-V": {"set_by": "the products' parting", "ΔH_kJ_per_mol": 369, "log10_of_the_prefactor_of_exp(−ΔH/RT)_per_s": 17.6}}, "400 °C": {"log10_of_the_rate_per_s": {"ωB97M-V": -10.9, "PBE0-D3(BJ)": -10.0, "r²SCAN-D4": -9.8, "ωB97M(2)": -10.2, "CCSD(T)": -10.1}, "spread_across_methods_in_powers_of_ten": 1.1, "in_ωB97M-V": {"set_by": "the products' parting", "ΔH_kJ_per_mol": 368, "log10_of_the_prefactor_of_exp(−ΔH/RT)_per_s": 17.6}}}, "species": [{"species": "LaCl2(SMe)", "name": "dichloro(methanethiolato)lanthanum", "formula": "CH3Cl2LaS", "spin": "singlet", "starts_relaxed": {"by the learned potential": 24, "by DFT, until clearly higher": 4}, "in_PBE0-D3(BJ)": {"bonds_to_the_centre": [{"ligand": "Cl", "count": 1, "distances_Å": {"La–Cl": 2.583}, "bond_order": 1.01, "relaxed_force_constant_N_per_m": 162, "ligand's_intrinsic_charge_e": -0.4}, {"ligand": "Cl", "count": 1, "distances_Å": {"La–Cl": 2.602}, "bond_order": 0.94, "relaxed_force_constant_N_per_m": 150, "ligand's_intrinsic_charge_e": -0.43}, {"ligand": "SMe", "count": 1, "distances_Å": {"La–S": 2.641}, "bond_order": 1.08, "relaxed_force_constant_N_per_m": 153, "ligand's_intrinsic_charge_e": -0.29}], "angles_degrees": {"Cl–La–Cl": [121], "Cl–La–S": [119, 120]}, "centre's_charge_e": {"intrinsic": 1.12, "Bader": 2.04}, "dipole_moment_D": 1.9, "highest_filled_level_eV": -7.19, "orbital_gap_eV": 4.85, "zero_point_energy_kJ_per_mol": 105.4, "entropy_at_298_K_J_per_mol_K": 413, "strongest_harmonic_infrared_bands_[cm⁻¹,km/mol]": [[301, 19], [318, 136], [327, 128], [2974, 14], [3107, 16]], "atoms_Å": "La 0.000 0.000 0.000; Cl -1.869 -1.756 -0.310; Cl -0.533 2.393 0.872; C 3.015 1.045 -0.188; S 2.471 -0.617 -0.699; H 2.204 1.679 0.201; H 3.448 1.566 -1.040; H 3.764 0.958 0.597"}}, {"species": "LaCl2", "name": "lanthanum dichloride", "formula": "Cl2La", "spin": "doublet", "⟨S²⟩_in_ωB97M-V": 0.751, "starts_relaxed": {"by the learned potential": 8, "by DFT, until clearly higher": 3}, "in_PBE0-D3(BJ)": {"bonds_to_the_centre": [{"ligand": "Cl", "count": 2, "distances_Å": {"La–Cl": 2.543}, "bond_order": 1.11, "relaxed_force_constant_N_per_m": 169, "ligand's_intrinsic_charge_e": -0.36}], "angles_degrees": {"Cl–La–Cl": [116]}, "centre's_charge_e": {"intrinsic": 0.72, "Bader": 1.41}, "centre's_intrinsic_spin_population": 1.02, "dipole_moment_D": 4.86, "highest_filled_level_eV": -4.35, "orbital_gap_eV": 2.19, "zero_point_energy_kJ_per_mol": 4.2, "entropy_at_298_K_J_per_mol_K": 317, "strongest_harmonic_infrared_bands_[cm⁻¹,km/mol]": [[323, 160]], "atoms_Å": "La 0.000 0.000 0.000; Cl -2.368 -0.686 0.623; Cl 1.252 -1.591 -1.539"}}, {"species": "SMe", "name": "methanethiyl radical", "formula": "CH3S", "smiles": "C[S]", "spin": "doublet", "⟨S²⟩_in_ωB97M-V": 0.753}], "run_times": ["search over shapes, conformers and spins, with the learned potential OrbMol-v2, 3 runs (3 to 8 atoms): 11 to 45 s each on 4 vCPUs (AMD EPYC, Intel Xeon).", "PBE0-D3(BJ) relaxations and vibrations, in the DFT code, 3 runs (3 to 8 atoms): 32 to 657 s each on 4 vCPUs (AMD EPYC).", "single points in four functionals, with PBE0's charges and bond orders, in the DFT code, 3 runs (3 to 8 atoms): 24 to 147 s each on 4 vCPUs (AMD EPYC).", "PBE0 single points without and with spin–orbit coupling, in the DFT code, 3 runs (3 to 8 atoms): 11 to 23 s each on 4 vCPUs (AMD EPYC).", "CCSD(T) in a triple-zeta basis, and MP2 in a quadruple-zeta one, in the DFT code (8 atoms): 69 s on 16 vCPUs (AMD EPYC).", "CCSD(T) in a triple-zeta basis, and MP2 in a quadruple-zeta one, in the DFT code (3 atoms): 99 s on 8 vCPUs (AMD EPYC).", "CCSD(T) in a triple-zeta basis, and MP2 in a quadruple-zeta one, in the DFT code (5 atoms): 15 s on 4 vCPUs (AMD EPYC).", "PBE0-D3(BJ) single points of the two unrelaxed fragments, in the DFT code (3 atoms): 23 s on 4 vCPUs (AMD EPYC)."]}